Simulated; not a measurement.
{"formula": "BaCaGa4O8", "space_group": "Imm2", "property": "point defect", "of": {"defect": "interstitial H"}, "method": {"name": "HSE06 supercell at one k-point, with the atoms held where r²SCAN left them after a search in PBEsol, and corrected for its size", "program": "VASP 6.6.1, with our DFT code for the band gap and the permittivities, and pydefect 0.10.1 for the correction", "known_error": "Hydrogen's levels were 0.09 eV from measured ones on average in eight semiconductors, though in wide gaps it came out deep where a shallow state is also seen."}, "notes": ["Charges from +1 to −1 were calculated, in a supercell of 56 atoms whose images lie 9.7 Å apart. There, at one mean-value k-point, away from Γ, VASP relaxed eleven defect structures with PBEsol, and then, with r²SCAN, the best at each charge that the defect held. A relaxation stops, often at its first step in the second functional, once it is predicted to gain under 4 meV more in the first or 8 meV in the second, and that gain is counted. One that runs out of steps may have up to 50 meV left. The size correction (after Kumagai and Oba) uses a static permittivity of 10.9 to 11.9 by axis.", "Only its likeliest places were calculated, so a lower one may have been missed. Only the nearest neighbours are listed, so longer bonds may be left out.", "The remaining notes are on the crystal's structure and ground state.", "The gap in r²SCAN is typically 20 to 30% too narrow, by our tests."], "caution": "Some of these results are doubtful; see the notes after them.", "values": {"host_band_gap_eV": 4.93, "stable_charges": null, "transition_levels": [{"charges": "+1/-1", "above_valence_band_eV": null, "below_conduction_band_eV": null}]}, "structure": {"cell": {"a": 8.235, "b": 9.185, "c": 5.159}, "sites": [["Ba", "2a", 0, 0, 0], ["Ca", "2b", 0, 0.5, 0.4207], ["Ga", "8e", 0.2084, 0.3325, 0.9495], ["O", "4c", 0.1925, 0, 0.5633], ["O", "4d", 0, 0.3262, 0.0786], ["O", "8e", 0.2047, 0.3345, 0.5918]], "relaxed_in": "r²SCAN", "starting_structure": "a measured one from the Crystallography Open Database"}, "ground_state": {"method": "r²SCAN", "program": "our DFT code", "energy_above_hull_meV_per_atom": 0, "magnetic_order": "none"}, "notes_on_the_results": {"notes": ["VASP then ran HSE06 on two of the defect's structures and on the perfect cell, with the atoms held. Those are the states that were stable in r²SCAN or might become so, and the hybrid hasn't tested any other charge. The valence-band top is the perfect cell's highest level, moved by r²SCAN's step from its k-point to the true top, and the gap of 4.9 eV is HSE06's by our DFT code.", "As the Fermi level rises through the gap, the defect's charge seems to go from +1 to −1. (+1/−1) isn't settled: at a charge of 0, the search for a trapped electron found only one that has at most a quarter of its orbital on any one atom, and whose depth this method can't give. Whatever that state's energy, the charges +1 and −1 cross 4.29 eV above the valence-band top and 0.63 eV below the conduction-band bottom, so the donor level is at least that deep. The charge of −1 may not be stable at all, since the state at a charge of 0 may lie lower.", "Counting from the valence-band top, the study from r²SCAN's energies, in the same gap, has (+1/−1) unsettled at 4.15 eV.", "At a charge of +1, it has 1 O at 1.05 Å. At a charge of −1, it has 4 Ga at 2.10 to 2.41 Å, 2 Ca at 2.17 to 2.89 Å and 2 O at 2.41 Å.", "HSE06 often makes so wide a gap too narrow, by a few tenths of an eV or, in the widest, by over 2 eV, so levels may lie further from one edge or both than is given, and one just inside the true gap may be missed."]}, "run_times": {"this_property": ["Our DFT code, r²SCAN single point (14 atoms, 45 k-points): 12 s on 4 vCPUs (Intel Xeon).", "Our DFT code, HSE06 single point with band energies (14 atoms, 32 k-points, bands at 1 k-point): 92 s on 16 vCPUs (Intel Xeon).", "Our DFT code, r²SCAN single point with band energies (14 atoms, 144 k-points, bands at 4 k-points): 12 s on 4 vCPUs (AMD EPYC).", "Our DFT code, r²SCAN DFPT Γ-point phonons, permittivity and Born charges with their ground state (14 atoms, 45 k-points, further k-points of its own for the field's response): 32 s on 16 vCPUs (AMD EPYC).", "pydefect, finite-size charge corrections, 19 runs: 2 to 3 s each on 4 vCPUs, summing to 46 s.", "Its runs, timed or not, include those on the perfect crystal, and the semilocal search for the defect's structures."]}}